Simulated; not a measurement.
{"formula": "TmNiGa4", "space_group": "Cmcm", "property": "plasma frequency and Fermi velocity", "method": {"name": "r²SCAN", "program": "Our DFT code and BoltzTraP2 26.3.1", "known_error": "In our tests on 28 metals, its plasma frequencies missed the measured ones by 13% in the median and were mostly too high, most of all in the magnets Fe and FeSn, at 1.7 and 2.6 times the measured."}, "notes": ["BoltzTraP2 interpolated the bands from 1265 irreducible k-points. The sums over the Fermi surface are at 300 K, without spin–orbit coupling. The plasma frequency is Drude's, unscreened. All electrons are taken to have one mean free path λ, which isn't calculated. Correlations that make electrons heavier are left out.", "The remaining notes are on the crystal's structure and ground state.", "Tm is calculated as trivalent, with its 4f electrons held in the core, so their moment and levels are left out. Its PAW file is pslibrary's, regenerated with an added f projector that was set by agreement with VASP."], "values": {"plasma_frequency_eV": 4.89, "rms_fermi_velocity_1e5_m_per_s": 7.19, "resistivity_times_mean_free_path_1e-16_ohm_m2": 15.9, "lowest_plasma_frequency_eV": 3.66, "highest_plasma_frequency_eV": 5.72, "resistivity_times_mean_free_path_along_best_axis_1e-16_ohm_m2": 12.3, "resistivity_times_mean_free_path_along_worst_axis_1e-16_ohm_m2": 25.7}, "structure": {"cell": {"a": 4.026, "b": 14.965, "c": 6.541}, "sites": [["Tm", "4c", 0, 0.3788, 0.25], ["Ni", "4c", 0, 0.7248, 0.25], ["Ga", "4a", 0, 0, 0], ["Ga", "4c", 0, 0.5695, 0.25], ["Ga", "8f", 0, 0.1848, 0.0516]], "relaxed_in": "r²SCAN", "starting_structure": "a calculated one from the Materials Project"}, "ground_state": {"method": "r²SCAN", "program": "our DFT code", "energy_above_hull_meV_per_atom": 0, "magnetic_order_without_4f_moments": "none"}, "notes_on_the_results": {"notes": ["The plasma frequency is 5.72 eV along a, 5.07 along c and 3.66 along b, with a root mean square of 4.89. On their own k-mesh, these sums have 0.29 states per eV and atom at the Fermi level.", "The resistivity times λ is 12.3 × 10⁻¹⁶ Ω m² along a, 14.6 along c and 25.7 along b, with a harmonic mean of 15.9."]}, "run_times": {"this_property": ["Our DFT code, r²SCAN single point with band energies, 7 runs (12 atoms, 240 k-points): from 15 s (bands at 201 k-points) to 50 s (bands at 1,265 k-points) on 16 vCPUs (AMD EPYC), summing to 2.5 min.", "BoltzTraP2, band interpolation and Boltzmann transport, 4 runs (12 atoms, 7 bands): from 7 s (201 irreducible k-points) to 9 s (1,265 irreducible k-points) on 4 vCPUs (AMD EPYC), summing to 31 s.", "Together these used 42 vCPU-minutes."]}}